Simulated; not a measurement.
{"formula": "Na3Co(CO3)(PO4)", "space_group": "P2_1", "property": "Bader charges", "method": {"name": "r²SCAN+U (U = 2.3 eV on Co), with Bader's analysis of the density", "program": "our DFT code", "known_error": "In our tests on over 100 crystals, our DFT code's and VASP's mean charges of an element differed by 0.01 e in the median, and by about 0.3 e at most, in perchlorates, where our DFT code's match a calculation with all the electrons."}, "notes": ["Sites are numbered by element in the order of the structure's list, and are given only where an element's atoms differ by 0.05 e or more.", "A Bader charge is not an oxidation state: in a salt it's usually smaller, and in an alloy it also counts how the atoms share the space.", "Our own script averages the atoms' charges, and gives any maximum of the density on a bond between two like atoms of a non-metal or metalloid to those atoms.", "The remaining notes are on the crystal's structure and ground state.", "In our tests on oxides, the gap in r²SCAN with a U missed measured ones by 0.5 eV on average, and was about as often too wide as too narrow.", "r²SCAN+U can choose the wrong magnetic order, or give one to a crystal that really has none.", "With a U, an order of the d orbitals can distort a crystal far more than it really does."], "values": {"mean_charges_e": {"Na": 0.89, "Co": 1.45, "C": 2.34, "P": 3.87, "O": -1.48}, "charges_of_unlike_sites_e": {"O1": -1.33, "O2": -1.57, "O3": -1.58, "O4": -1.57, "O5": -1.37, "O6": -1.56, "O7": -1.34}, "mean_basin_volumes_Å3": {"Na": 8.4, "Co": 9.8, "C": 3.5, "P": 2.8, "O": 15.5}}, "structure": {"cell": {"a": 5.103, "b": 6.612, "c": 8.879, "beta": 90.35}, "sites": [["Na", "2a", 0.2327, 0, 0.0814], ["Na", "2a", 0.2494, 0.2514, 0.7364], ["Na", "2a", 0.2487, 0.7469, 0.7364], ["Co", "2a", 0.2176, 0.5035, 0.3561], ["C", "2a", 0.2723, 0.4997, 0.0624], ["P", "2a", 0.2969, 0.9994, 0.4135], ["O", "2a", 0.0483, 0.5031, 0.1293], ["O", "2a", 0.1613, 0.9973, 0.5671], ["O", "2a", 0.2198, 0.1859, 0.3187], ["O", "2a", 0.2226, 0.8132, 0.3166], ["O", "2a", 0.2834, 0.4991, 0.9181], ["O", "2a", 0.4024, 0.4984, 0.5598], ["O", "2a", 0.4828, 0.4965, 0.1431]], "relaxed_in": "r²SCAN+U (U = 2.3 eV on Co)", "starting_structure": "a calculated one from the Materials Project"}, "ground_state": {"method": "r²SCAN+U", "program": "our DFT code", "energy_above_hull_meV_per_atom": 0, "magnetic_order": "antiferromagnetic"}, "notes_on_the_results": {"notes": ["The remaining notes are on the crystal's structure and ground state.", "The crystal's structure is within 0.1 Å of space group P2_1/m.", "The crystal's relaxation began in space group P2_1/m with 26 atoms in the primitive cell, and didn't keep that symmetry."]}, "run_times": {"this_property": ["Our DFT code, r²SCAN+U single point with Bader charges (52 atoms, 72 k-points, spin-polarised): 6.6 min on 16 vCPUs (AMD EPYC)."]}}